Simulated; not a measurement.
{"formula": "Hf2Ni9Ga", "space_group": "P4/mmm", "property": "magnetic ground state among collinear orders", "method": {"name": "r²SCAN", "program": "dft", "known_error": "On metals of V to Ni other than oxides and halides in our tests, it told rightly whether a magnet has a net moment or is an antiferromagnet in 82 of 96, made strong magnets' net moments 14% too large on average, and gave moments to 13 of 22 that have no magnetic order. Its competing phases and elements may have used any of our builds. Put on one zero, their energies agreed within 0.13 meV per atom in nine of ten, but about one magnetic run in fifty ended in another state."}, "notes": ["The moments are spins alone, and a site's is that within a sphere whose radius is about 0.4 of its atom's shortest bond.", "A label such as Ni1 counts that element's sites, in the structure's order.", "The values with spin–orbit coupling rest on a further run, with no atom moved and the spins started along c. All the others leave it out.", "Moments that are too large can reverse the polarisation's sign, as they do in iron.", "In our tests r²SCAN made most magnetic metals' net moments too large, a few by over half. A weak moment can be several times too large, and even a large one may not be real."], "caution": "Some of these results are doubtful; see the notes after them.", "structure": {"cell": {"a": 3.661, "c": 10.805}, "sites": [["Hf", "2g", 0, 0, 0.3265], ["Ni", "1c", 0.5, 0.5, 0], ["Ni", "2e", 0, 0.5, 0.5], ["Ni", "2h", 0.5, 0.5, 0.3275], ["Ni", "4i", 0, 0.5, 0.1552], ["Ga", "1a", 0, 0, 0]], "relaxed_in": "r²SCAN", "starting_structure": "a calculated one from the Alexandria database"}, "values": {"magnetic_order": "ferromagnetic", "kind_of_order_is_decided_in_this_method": false, "net_moment_μB_per_formula_unit": 0.54, "magnetisation_T": 0.043, "site_moments_μB": {"Ni1": 0.28, "Ni4": 0.1}, "spin_polarisation_at_fermi_level_percent": -75, "with_spin_orbit": {"sizes_of_spin_moments_μB": {"Ni": {"from": 0.01, "to": 0.26}}, "net_spin_moment_μB_per_formula_unit": 0.51}, "without_it_on_the_same_k_points": {"sizes_of_spin_moments_μB": {"Ni": {"from": 0.01, "to": 0.26}}, "net_spin_moment_μB_per_formula_unit": 0.51}, "list_of_orders": [{"order": "parallel spins", "energy_meV_per_magnetic_atom": 0}, {"order": "spins opposed in none of the Ni1–Ni1 pairs at 3.66 Å and all at 10.80 Å", "energy_meV_per_magnetic_atom": 0.8}, {"order": "spins opposed in half of the Ni1–Ni1 pairs at 3.66 Å and all at 10.80 Å (0.2 μB on Ni)", "energy_meV_per_magnetic_atom": 12.8}, {"order": "spins opposed in half of the Ni1–Ni1 pairs at 3.66 Å and none at 10.80 Å", "energy_meV_per_magnetic_atom": 13.9}]}, "ground_state": {"method": "r²SCAN", "program": "dft", "energy_above_hull_meV_per_atom": 10}, "notes_on_the_results": {"notes": ["By their coarse meshes of k-points, the list's energies can be several meV off.", "The polarisation is averaged over about 0.1 eV, and is negative since it favours the minority spin.", "The magnetic order is undecided, since the lowest states are too close to rank with confidence. One of them has opposed spins and no net moment, and the values are for another.", "This is the lowest state found from eight collinear starts. The list's distances and energies, per magnetic atom, are from rougher runs with fewer k-points, on the structure relaxed from parallel spins. With the full k-points, and relaxed only where that promised a gain, the best other state lies 0.2 meV per magnetic atom higher. The list leaves out the state without moments, which lies at +27. The atoms that count as magnetic here are 1/9 of the Ni."]}}